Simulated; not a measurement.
{"formula": "Cu15Zn4In", "space_group": "P4/mmm", "property": "Bader charges", "method": {"name": "r²SCAN, with Bader's analysis of the density", "program": "our DFT code", "known_error": "In our tests on over 100 crystals, our DFT code's and VASP's mean charges of an element differed by 0.01 e in the median, and by about 0.3 e at most, in perchlorates, where our DFT code's match a calculation with all the electrons."}, "notes": ["Sites are numbered by element in the order of the structure's list, and are given only where an element's atoms differ by 0.05 e or more.", "A Bader charge is not an oxidation state: in a salt it's usually smaller, and in an alloy it also counts how the atoms share the space.", "Our own script averages the atoms' charges, and gives any maximum of the density on a bond between two like atoms of a non-metal or metalloid to those atoms.", "Electrons between the atoms, as in an electride, count as an atom's unless the density has a maximum there."], "values": {"mean_charges_e": {"Cu": -0.09, "Zn": 0.23, "In": 0.37}, "charges_of_unlike_sites_e": {"Cu1": -0.14, "Cu2": -0.08, "Cu3": -0.07, "Cu4": -0.07, "Cu5": -0.09, "Cu6": -0.08}, "mean_basin_volumes_Å3": {"Cu": 12.2, "Zn": 11.8, "In": 15.7}}, "structure": {"cell": {"a": 3.681, "c": 18.145}, "sites": [["Cu", "1a", 0, 0, 0], ["Cu", "2e", 0, 0.5, 0.5], ["Cu", "2g", 0, 0, 0.2078], ["Cu", "2g", 0, 0, 0.4027], ["Cu", "4i", 0, 0.5, 0.1096], ["Cu", "4i", 0, 0.5, 0.3052], ["Zn", "2h", 0.5, 0.5, 0.2073], ["Zn", "2h", 0.5, 0.5, 0.4026], ["In", "1c", 0.5, 0.5, 0]], "relaxed_in": "r²SCAN", "starting_structure": "a calculated one from the Alexandria database"}, "ground_state": {"method": "r²SCAN", "program": "our DFT code", "energy_above_hull_meV_per_atom": 15, "magnetic_order": "none"}, "run_times": {"this_property": ["Our DFT code, r²SCAN single point with Bader charges (20 atoms, 900 k-points): 42 s on 16 vCPUs (Intel Xeon)."]}}